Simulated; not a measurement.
{"formula": "CeRh2Si", "space_group": "Cmcm", "property": "orbital make-up of the electronic states", "method": {"name": "r²SCAN, with Löwdin's projections of the states", "program": "our DFT code", "known_error": "In our tests on 61 crystals, our DFT code and VASP agreed within 0.05 eV on a centre and 1 point on a share nine times in ten, but another choice of orbitals often changes a share by 10 to 60% of itself, and typically moves a centre by 0.1 eV, or by 0.3 for an early metal's d and 0.7 for a metal's p."}, "notes": ["Our DFT code projects the states on free atoms' orbitals, made orthogonal by Löwdin's method, and our own script averages over energy, so counts and shares are approximate.", "A shell's centre is the mean energy of the middle 80% of its filled states, over all its element's atoms, and its marks are the means around their 10% and 90% points. Its count includes its share of the bonds, so a formally empty shell has one too.", "Energies are from the Fermi level, and states are counted down to −12 eV, or −17 for Ce 5d and Si 3p. A shell may have gaps between its marks, so its centre is a mean and needn't be a level. Weight in a distant band can pull a mark far out, and the centre too.", "Densities of states are of both spins, and are converged to about 5%, except beside narrow peaks and in dips. Those at the Fermi level are averaged over about 0.1 eV, so beside a steep edge they take in its tail.", "The rest of the states lies in shells that aren't named, such as most elements' outer s, or in no orbital, as between the atoms. Most metals' empty p shells aren't projected on, so their neighbours' counts and shares take in part of that weight.", "The d shell of Ce is wide enough to take in part of the neighbours' states, so its weight in the filled states and at the Fermi level can be too high.", "These states are calculated without spin–orbit coupling, which would split Ce 4f.", "The remaining notes are on the crystal's structure and ground state.", "r²SCAN leaves the 4f electron of trivalent Ce at the Fermi level, which can make an insulator a metal. A partly filled 4f shell has several states in r²SCAN, and a calculation can end in one that is up to 0.1 eV per atom above the lowest.", "r²SCAN can give a metal moments that are too large, or that the real one lacks, and can choose the wrong order."], "structure": {"cell": {"a": 4.009, "b": 18.05, "c": 4.033}, "sites": [["Ce", "4c", 0, 0.0983, 0.25], ["Rh", "4c", 0, 0.4509, 0.25], ["Rh", "4c", 0, 0.7502, 0.25], ["Si", "4c", 0, 0.3202, 0.25]], "relaxed_in": "r²SCAN", "starting_structure": "a measured one from the Crystallography Open Database"}, "values": {"filled_shells": {"Ce 5d": {"electrons_per_atom": 2.1, "centre_eV": -2.64, "lower_mark_eV": -5.8, "upper_mark_eV": -0.5}, "Ce 4f": {"electrons_per_atom": 1.1, "centre_eV": -0.52, "lower_mark_eV": -2.5, "upper_mark_eV": 0.0}, "Rh 4d": {"electrons_per_atom": 8.4, "centre_eV": -2.81, "lower_mark_eV": -4.7, "upper_mark_eV": -1.3}, "Si 3p": {"electrons_per_atom": 2.6, "centre_eV": -3.71, "lower_mark_eV": -5.4, "upper_mark_eV": -1.0}}, "states_at_the_fermi_level_per_eV_per_atom": 0.98, "mean_states_per_eV_per_atom_in_ranges_from_the_fermi_level": {"−1.5 to 0 eV": 0.75, "−0.3 to 0 eV": 0.97, "0 to 0.3 eV": 0.6, "0 to 1.5 eV": 2.05}, "shares_at_the_fermi_level_percent": {"Ce 4f": 66, "Rh 4d": 14, "Ce 5d": 9, "Si 3p": 5, "the rest": 6}, "states_at_the_fermi_level_per_eV_per_atom_of_its_element": {"Ce 5d": 0.36, "Ce 4f": 2.6, "Rh 4d": 0.27, "Si 3p": 0.18}}, "ground_state": {"method": "r²SCAN", "program": "our DFT code", "energy_above_hull_meV_per_atom": 0, "magnetic_order": "ferromagnetic"}, "notes_on_the_results": {"notes": ["Within 1.5 eV of the Fermi level the density of states, per eV and atom and averaged over about 0.1 eV, is highest (4.81) at +1.40 eV. Within 1.5 eV of the Fermi level it is lowest (0.36) at −0.80 eV."]}, "run_times": {"this_property": ["Our DFT code, r²SCAN single point with density of states (8 atoms, 9×9×9 k-mesh, 4,624-point k-mesh for the density of states, spin-polarised): 1.7 min on 16 vCPUs (AMD EPYC)."]}}